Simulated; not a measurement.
{"formula": "MoCr", "space_group": "Pm-3m", "property": "magnetocrystalline anisotropy and orbital moments", "method": {"name": "r²SCAN with spin–orbit coupling, by second variation with a local stand-in for r²SCAN's exchange–correlation kernel in the spins' response", "program": "dft", "known_error": "We haven't tested its orbital moments against measurements."}, "notes": ["In the calculated order, spins are opposed in all of the Cr–Mo pairs at 2.61 Å and in none of the Cr–Cr pairs at 3.01 Å. The real crystal's pattern can be another.", "Orbital moments are means over a site's atoms, within atomic spheres, in second variation, and positive where parallel to the atom's spin.", "The finest k-mesh has 1,372 points, with 30 empty bands and a smearing of 0.1 eV.", "The remaining notes are on the crystal's structure and ground state.", "r²SCAN puts the magnetic metals Cr, Fe and Co too low in energy beside many of their compounds, so one that has been made can seem unstable, most of all where that element is among its competing phases."], "caution": "The crystal's structure or ground state is in some doubt; see the notes after the results.", "structure": {"cell": {"a": 3.012}, "sites": [["Mo", "1a", 0, 0, 0], ["Cr", "1b", 0.5, 0.5, 0.5]], "relaxed_in": "r²SCAN", "starting_structure": "a calculated one from the Alexandria database"}, "values": {"anisotropy_constant_MJ_per_m3": null, "spin_magnetisation_T": 0.1, "orbital_moments_μB": {"spins along a": {"Mo": -0.007}}}, "ground_state": {"method": "r²SCAN", "program": "dft", "energy_above_hull_meV_per_atom": 177, "magnetic_order": "ferrimagnetic"}, "notes_on_the_results": {"notes": ["Spin–orbit coupling is added to the collinear state by second variation. In r²SCAN the spin moments within atomic spheres are Mo −0.46, Cr 0.80 μB.", "The crystal and its order are cubic, so to second order in the coupling no direction is favoured. The fourth-order constant that is left isn't calculated. In a metal it is usually some hundredths of a MJ/m³, but can be much more where an atom has a large orbital moment.", "The remaining notes are on the crystal's structure and ground state.", "Another structure of this formula, one from the Materials Project in space group Cmmm, lies 50 meV per atom below the crystal.", "DFT often gives a metal weak moments that the real one lacks, so this one's may not be real."]}, "run_times": {"this_property": ["r²SCAN single point with force-theorem magnetic anisotropy (2 atoms, 1,372 k-points, spin-polarised): 10 s on 4 vCPUs (AMD EPYC)."]}}